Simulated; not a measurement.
{"material": "amorphous B₅₅C₃₃N₁₂ at 3.109 g/cm³", "nominal_atomic_percent": {"B": 55.0, "C": 33.0, "N": 12.0}, "how_its_cells_were_made": "Learned potentials (NEPs) cooled 6 melts of about 100 atoms (starting temperature 3900 to 4600 K) at 9.7 to 150 K/ps, at the stated density. Of several coolings of each, the amorphous one of lowest energy was annealed by the learned potential PET-MAD. The amorphous ones were 6 from NEP89. VASP, in r²SCAN+rVV10 without spin, then relaxed each glass's atoms at 0 K. Springs hindered gas molecules from forming while it was hot. The density is an input. So fast a quench leaves far more dangling bonds than a real film has, and the composition may really crystallise or unmix.", "cell": "Number 2 of 6. One cell's values scatter about the glass's.", "atoms_in_the_cell": {"B": 56, "C": 34, "N": 12}, "structure": {"method": "A learned potential's quench, last relaxed in r²SCAN+rVV10 by our DFT code.", "cubic_cell_side_angstrom": 8.578, "positions_angstrom": {"B": [[3.21, 0.78, 2.99], [3.0, 6.35, 8.37], [5.57, 4.21, 0.35], [6.22, 0.76, 7.76], [7.72, 5.26, 5.46], [4.15, 7.38, 4.1], [5.82, 0.65, 1.18], [5.51, 6.59, 2.07], [3.06, 4.42, 4.99], [2.48, 0.0, 8.45], [2.39, 6.18, 6.58], [6.84, 7.57, 5.86], [1.89, 2.11, 6.0], [6.28, 4.0, 1.97], [7.71, 5.74, 3.23], [0.9, 0.16, 8.24], [1.36, 3.98, 3.44], [4.57, 1.9, 1.16], [5.09, 8.2, 7.2], [0.78, 5.41, 3.89], [1.54, 1.89, 8.44], [7.65, 1.08, 6.75], [2.2, 2.64, 3.98], [0.08, 4.56, 2.15], [2.69, 8.34, 6.14], [5.31, 4.97, 3.99], [5.72, 0.91, 2.95], [0.24, 6.95, 4.2], [4.48, 2.34, 6.01], [1.81, 6.27, 1.11], [8.53, 2.6, 2.87], [2.22, 3.54, 1.73], [2.98, 8.33, 1.48], [3.53, 5.35, 2.74], [7.16, 8.34, 2.98], [1.98, 6.73, 3.91], [7.56, 0.88, 4.26], [6.81, 3.39, 7.03], [4.96, 3.57, 3.04], [7.39, 6.13, 1.5], [2.92, 5.03, 0.93], [5.88, 5.65, 7.17], [0.98, 0.59, 4.42], [3.88, 1.8, 7.46], [7.6, 2.5, 0.58], [6.65, 3.14, 4.46], [4.96, 4.0, 6.33], [2.19, 4.03, 7.38], [3.9, 7.67, 0.06], [1.51, 7.01, 8.02], [5.83, 1.28, 6.09], [4.47, 1.63, 4.48], [0.62, 8.56, 2.11], [0.76, 4.35, 5.28], [4.3, 6.36, 5.68], [6.24, 7.78, 0.01]], "C": [[4.82, 3.38, 1.49], [4.44, 0.25, 3.77], [8.07, 2.36, 4.34], [1.01, 1.52, 2.29], [8.56, 8.33, 3.61], [6.86, 4.79, 4.24], [5.96, 2.93, 5.84], [2.96, 7.14, 5.24], [0.23, 2.78, 8.18], [0.32, 0.15, 6.79], [3.66, 4.05, 1.96], [8.39, 5.18, 7.7], [6.33, 2.96, 8.38], [7.25, 4.86, 6.98], [5.3, 1.88, 8.38], [0.3, 2.88, 5.57], [8.36, 8.45, 0.76], [8.23, 7.41, 6.64], [2.0, 2.1, 1.33], [3.6, 0.2, 7.34], [3.37, 4.87, 8.0], [7.33, 0.91, 0.7], [4.76, 4.68, 7.72], [2.42, 5.19, 3.7], [5.09, 7.75, 1.06], [3.23, 2.71, 5.03], [3.27, 1.33, 1.62], [0.01, 6.59, 7.83], [7.71, 7.13, 0.36], [0.76, 4.22, 8.24], [5.5, 6.95, 6.4], [1.23, 4.72, 1.04], [8.27, 2.5, 6.83], [1.91, 7.43, 2.24]], "N": [[2.44, 2.48, 7.37], [8.02, 6.74, 5.42], [6.16, 5.3, 1.32], [7.65, 3.34, 1.92], [6.85, 6.96, 2.7], [6.82, 0.45, 5.41], [4.43, 4.94, 5.28], [1.46, 0.59, 5.82], [1.85, 1.31, 3.5], [4.6, 6.24, 3.2], [5.52, 2.31, 3.62], [2.0, 4.77, 6.06]]}}, "density": {"method": "It's an input.", "g_per_cm3": 3.11}, "pressure": {"method": "The static pressure at that density, in r²SCAN+rVV10 by our DFT code.", "known_error": "It was within 1.5 GPa of VASP's in 19 films. It depends on the quench, and isn't a prediction of a deposited film's stress.", "caution": "Some of these results are doubtful; see the notes after them.", "gpa": 27.1, "notes_on_the_results": {"caution": ["At this density the quenched network is strongly compressed, so the values below aren't those of a film that is free of stress."]}}, "thermal_conductivity": {"method": "Calculated by the harmonic theory of Allen and Feldman, in r²SCAN+rVV10 without spin, by our plane-wave PAW DFT code. That relaxed the cell's atoms again at its volume, to 0.003 eV/Å, and found its force constants by perturbation theory, at 500 eV and the k-point (¼, ¼, ¼). They were interpolated to 4×4×4 wavevectors, with the long-ranged forces of the Born charges. A mode's diffusivity sums its couplings to the others by the heat flux, and we gave that sum's delta function a Gaussian's standard deviation of 2.5 meV, which is four spacings of the lower half of the modes. The modes have Bose–Einstein statistics, and the structure is frozen at every temperature. Anharmonicity, the long free paths of sound waves, any electrons' heat and a film's interfaces are left out.", "known_error": "It failed its check, and can read far too low. For 17 films of silicon nitride, silicon and carbon at room temperature, it gave a median 0.7 of the measured value, and 0.4 to 1.0 for eight in ten. It told them apart no better than one constant does. Hydrogenated silicon came out at a third of the measured value, and a bulk diamond-like carbon at under a tenth. Three carbon films read 0.8 to 1.5 at room temperature, and 0.4 to 0.9 at 100 K.", "cautions": ["Some of these results are doubtful; see the notes after them."], "at_300_k_w_per_m_k": 2.17, "along_x_y_and_z_at_300_k_w_per_m_k": [2.19, 2.4, 1.9], "by_temperature_w_per_m_k": {"100 K": 0.478, "150 K": 0.946, "200 K": 1.42, "250 K": 1.83, "300 K": 2.17, "400 K": 2.65, "500 K": 2.96, "600 K": 3.17}, "notes_on_the_results": {"cautions": ["In this cell, halving or doubling the Gaussian changes the value at 300 K by 11%.", "In this cell, halving or doubling the Gaussian changes the value at 100 K by 36%."]}}, "dielectric_response": {"method": "Perturbation theory in r²SCAN+rVV10 by our DFT code, on a shifted 2×2×2 mesh, with the ions' part from the harmonic modes at Γ. One soft mode can dominate that part in a cell.", "known_error": "These weren't checked against measurements, and defect levels in a quenched cell's gap can inflate them. In 16 cells the electronic constant was a median 7% above that of a method in VASP, and the static one 11%.", "electronic_dielectric_constant": 15.3, "static_dielectric_constant": 23.8, "mean_born_charges_e": {"B": 1.23, "C": -1.21, "N": -2.29}}, "run_times": ["r²SCAN+rVV10 relaxation, perturbation theory with a field and Allen–Feldman sums in our DFT code (102 atoms): 372 s on 16 vCPUs (AMD EPYC)."]}